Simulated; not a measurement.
{"formula": "Na2CeCoF8", "space_group": "P2/m", "property": "magnetic ground state among collinear orders", "method": {"name": "r²SCAN+U (U = 1 eV on Ce and 2.3 eV on Co)", "program": "dft", "known_error": "On oxides and halides with a U in our tests, it told rightly whether a magnet has a net moment or is an antiferromagnet in 158 of 184, missed measured ordered moments by 0.3 μB on average, and gave an order to 10 of 11 that really have none."}, "notes": ["The moments are spins alone, and a site's is that within a sphere whose radius is about 0.4 of its atom's shortest bond.", "In our tests on five chlorides and bromides, the gap in r²SCAN with a U was up to 1.5 eV too narrow. We have tested no fluoride, whose gap may be several eV too narrow."], "caution": "Some of these results are doubtful; see the notes after them.", "values": {"magnetic_order": "antiferromagnetic", "kind_of_order_is_decided_in_this_method": true, "net_moment_μB_per_formula_unit": 0.0, "site_moments_μB": {"Co": [2.62, -2.62]}, "list_of_orders": [{"order": "the ground state's order (spins opposed in all of the Co–Co pairs at 3.86 Å, all at 5.41 Å and none at 7.38 Å)", "energy_meV_per_magnetic_atom": -5.8}, {"order": "spins opposed in all of the Co–Co pairs at 3.86 Å, none at 5.41 Å and none at 7.38 Å", "energy_meV_per_magnetic_atom": -5.7}, {"order": "spins opposed in all of the Co–Co pairs at 3.86 Å, none at 5.41 Å and all at 7.38 Å", "energy_meV_per_magnetic_atom": -5.7}, {"order": "spins opposed in all of the Co–Co pairs at 3.86 Å, all at 5.41 Å and all at 7.38 Å", "energy_meV_per_magnetic_atom": -5.7}, {"order": "parallel spins", "energy_meV_per_magnetic_atom": 0}]}, "structure": {"cell": {"a": 3.86, "b": 7.381, "c": 5.412, "beta": 93}, "sites": [["Na", "2i", 0, 0.2784, 0], ["Ce", "1g", 0.5, 0, 0.5], ["Co", "1h", 0.5, 0.5, 0.5], ["F", "2m", 0.0049, 0, 0.261], ["F", "2n", 0.0723, 0.5, 0.2788], ["F", "4o", 0.4682, 0.2453, 0.7322]], "relaxed_in": "r²SCAN+U (U = 1 eV on Ce and 2.3 eV on Co)", "starting_structure": "a calculated one from the Alexandria database"}, "ground_state": {"method": "r²SCAN+U", "program": "dft", "energy_above_hull_meV_per_atom": 80}, "notes_on_the_results": {"notes": ["By their coarse meshes of k-points, the list's energies can be several meV off.", "Spins are opposed in all of the Co–Co pairs at 3.86 Å and in all at 5.41 Å. The spins form alternating (1 0 −1) layers, 3.2 Å apart.", "This is the lowest state found from 13 collinear starts. The list's distances and energies, per Co, are from rougher runs with fewer k-points, on the structure relaxed from parallel spins. With the full k-points, and relaxed only where that promised a gain, this state lies 5.7 meV per Co below parallel spins. Relaxing this order promised next to no gain, so its structure is the one to which the parallel start relaxed. The list leaves out further states, from 0.0 up.", "The electrons with a U may settle in several states, and this is the lowest that a search found in this cell."]}}